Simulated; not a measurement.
{"formula": "Ti2Ta2NbC5", "space_group": "R3m", "property": "relaxed structure and formation energy", "method": {"name": "r²SCAN", "program": "dft", "known_error": "On alloys and other crystals with few anions or none in our tests, it missed measured formation enthalpies by 0.05 eV per atom and volumes by 1.5% on average. Its competing phases and elements may have used any of our builds. Put on one zero, their energies agreed within 0.13 meV per atom in nine of ten, but about one magnetic run in fifty ended in another state."}, "notes": ["A learned potential took the relaxation's first steps, and DFT finished it. No distortion of lower symmetry was looked for, except any that an order of spins or orbitals brings, so the crystal may be unstable against one.", "The values with spin–orbit coupling rest on a further run, with no atom moved. All the others leave it out.", "The hull is built from a list of measured and predicted phases of these elements, in the same method. Most of those were relaxed by a learned potential and then loosely by DFT, which in a few left the potential's cell as it was.", "In our tests the cohesive energies of 22 transition metals missed by 0.4 eV per atom on average, and a compound carries its elements' errors in proportion.", "The states at the Fermi level are averaged over about 0.1 eV.", "A label such as Ti1 counts that element's sites, in the structure's order.", "Our list of phases has no other structure of this formula, so none was compared.", "The relaxed crystal is itself among the listed phases, one from the Materials Project."], "structure": {"cell": {"a": 3.126, "c": 38.201}, "sites": [["Ti", "3a", 0, 0, 0], ["Ti", "3a", 0, 0, 0.3974], ["Ta", "3a", 0, 0, 0.1986], ["Ta", "3a", 0, 0, 0.6002], ["Nb", "3a", 0, 0, 0.7972], ["C", "3a", 0, 0, 0.0968], ["C", "3a", 0, 0, 0.3], ["C", "3a", 0, 0, 0.4985], ["C", "3a", 0, 0, 0.6985], ["C", "3a", 0, 0, 0.8994]], "relaxed_in": "r²SCAN", "before_relaxation": {"source": "a calculated one from the Materials Project", "space_group": "R3m", "cell": {"a": 3.139, "c": 38.266}, "sites": [["Ti", "3a", 0, 0, 0], ["Ti", "3a", 0, 0, 0.3975], ["Ta", "3a", 0, 0, 0.1987], ["Ta", "3a", 0, 0, 0.6002], ["Nb", "3a", 0, 0, 0.7971], ["C", "3a", 0, 0, 0.0966], ["C", "3a", 0, 0, 0.3001], ["C", "3a", 0, 0, 0.4987], ["C", "3a", 0, 0, 0.6985], ["C", "3a", 0, 0, 0.8993]]}}, "values": {"formation_energy_eV_per_atom": -0.813, "energy_above_hull_meV_per_atom": 40, "cohesive_energy_eV_per_atom": 7.79, "band_gap_eV": 0.0, "states_at_fermi_level_per_eV_per_atom": 0.29, "unenhanced_sommerfeld_coefficient_mJ_per_K2_per_mol_of_atoms": 0.68, "density_g_per_cm3": 9.41, "volume_Å3_per_atom": 10.78, "magnetic_order": "none", "formation_energy_with_spin_orbit_eV_per_atom": -0.81, "band_gap_with_spin_orbit_eV": 0.0, "states_at_fermi_level_with_spin_orbit_per_eV_per_atom": 0.29, "dimensions_of_bonding": 3, "is_polar": true, "nearest_neighbours_Å": {"Ti–C": 2.18, "Ta–C": 2.21, "Nb–C": 2.22}, "neighbours": {"Ti1": "6 C (3 at 2.18 and 3 at 2.21 Å), 9 Ti (3 at 3.04 and 6 at 3.13 Å) and 3 Ta at 3.12 Å [TiC₆ octahedron]", "Ti2": "6 C (3 at 2.18 and 3 at 2.20 Å), 9 Ti (3 at 3.04 and 6 at 3.13 Å) and 3 Nb at 3.12 Å [TiC₆ octahedron]", "Ta1": "6 C (3 at 2.21 and 3 at 2.23 Å), 9 Ta (6 at 3.13 and 3 at 3.17 Å) and 3 Nb at 3.16 Å [TaC₆ octahedron]", "Ta2": "6 C (3 at 2.21 and 3 at 2.23 Å), 3 Ti at 3.12 Å and 9 Ta (6 at 3.13 and 3 at 3.17 Å) [TaC₆ octahedron]", "Nb": "6 C (3 at 2.22 and 3 at 2.24 Å), 3 Ti at 3.12 Å, 6 Nb at 3.13 Å and 3 Ta at 3.16 Å [NbC₆ octahedron]", "C1": "3 Ti at 2.20 Å and 3 Nb at 2.22 Å", "C2": "3 Ta at 2.21 Å and 3 Ti at 2.21 Å", "C3": "3 Ta at 2.21 Å and 3 Nb at 2.24 Å", "C4": "6 Ti at 2.18 Å", "C5": "6 Ta at 2.23 Å"}, "lowest_mixture_of_other_formulas": [{"formula": "TiTaC2", "space_group": "I4_1/amd", "share_of_atoms": 0.8, "formation_energy_eV_per_atom": -0.906, "structure_is_from": "our own calculations"}, {"formula": "Nb6C5", "space_group": "C2/m", "share_of_atoms": 0.183, "formation_energy_eV_per_atom": -0.699, "structure_is_from": "the Materials Project"}, {"formula": "C", "share_of_atoms": 0.017}], "energy_above_that_mixture_meV_per_atom": 40}, "notes_on_the_results": {"notes": ["Through its 6 C, Ti1 shares edges with 9 Ti and 3 Ta, and corners with 3 Ti (Ti–C–Ti 180°) and 3 Ta. Through its 6 C, Ti2 shares edges with 9 Ti and 3 Nb, and corners with 3 Ti (Ti–C–Ti 180°) and 3 Nb. Through its 6 C, Ta1 shares edges with 9 Ta and 3 Nb, and corners with 3 Ta (Ta–C–Ta 180°) and 3 Nb. Through its 6 C, Ta2 shares edges with 3 Ti and 9 Ta, and corners with 3 Ti and 3 Ta (Ta–C–Ta 180°). Through its 6 C, Nb shares edges with 3 Ti, 3 Ta and 6 Nb, and corners with 3 Ti and 3 Ta.", "The formation energy is relative to ω-Ti (lower in r²SCAN than its usual form), bcc Ta, bcc Nb and graphite.", "No lower state came from starting with parallel spins."]}, "run_times": {"relaxation_and_ground_state": ["The learned potential PET-MAD, first guess at the structure, which DFT may not use (10 atoms): 12 s on 4 vCPUs (Intel Xeon).", "r²SCAN single point, 5 runs (10 atoms): from 8 s (361 k-points, light settings) to 29 s (100 k-points, spin-polarised) on 4 vCPUs, summing to 82 s.", "r²SCAN relaxation (10 atoms, 361 k-points, 5 steps): 16 s on 4 vCPUs (Intel Xeon 6975P-C).", "r²SCAN single point with band energies (10 atoms, 400 k-points, bands at 196 k-points): 28 s on 4 vCPUs (Intel Xeon 6975P-C).", "r²SCAN single point with density of states (10 atoms, 196 k-points, 1,568-point k-mesh for the density of states): 11 s on 4 vCPUs (Intel Xeon 6975P-C).", "r²SCAN+SOC single point with density of states (10 atoms, 196 k-points, 1,568-point k-mesh for the density of states): 93 s on 4 vCPUs (Intel Xeon Platinum 8488C).", "Together these used 16 vCPU-minutes."]}}